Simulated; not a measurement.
{"formula": "Mg2FeTeO6", "space_group": "P1", "property": "surface energy and band edges", "of": {"face": "(0 0 1)", "terminations": ["Mg, with 3 O at 0.83 Å and Te at 1.80 Å beneath it as cut", "Fe, with 3 O at 0.89 Å beneath it as cut"]}, "method": {"name": "r²SCAN+U (U = 2.5 eV on Fe) on a slab, with HSE06 for the band edges that are marked so", "program": "dft", "known_error": "Magnets with a gap are untested, and on ten faces of other crystals ionisation energies were on average 0.8 eV too low in r²SCAN and 0.4 eV off in HSE06, and up to 1.7 and 1.1 too low. No slab in those tests had a U."}, "notes": ["Those differ slightly, which adds to the error of any difference between the runs, and can by itself fail a check.", "The slab was started in the crystal's magnetic order, and no other was tried at the face.", "The moments are sizes, for each element's outermost atoms, however deep those lie. Each is within a sphere whose radius is about 0.4 of its atom's shortest bond, so a change in that bond at the face changes the value by that alone.", "The cut breaks 12.9 Fe–O (2.20 to 2.31 Å) and 12.9 Mg–O (2.16 to 2.25 Å) bonds per nm², for the two new faces together.", "The slab's two sides differ, so its energy and stress are their means, and any pair of numbers is in the order of the terminations.", "The slab is bare and stoichiometric. A learned potential (PET-OMat) chose its cut and starting positions, from which r²SCAN+U relaxed it, with its middle held. A reconstruction may have been missed.", "The values leave out spin–orbit coupling.", "The remaining notes are on the crystal's structure and ground state.", "In our tests on oxides, the gap in r²SCAN with a U missed measured ones by 0.5 eV on average, and was about as often too wide as too narrow.", "r²SCAN+U can choose the wrong magnetic order, or give one to a crystal that really has none."], "caution": "Some of these results are doubtful; see the notes after them.", "values": {"mean_surface_energy_J_per_m2": 0.78, "ionisation_energy_eV": [4.37, 5.23], "electron_affinity_eV": [2.85, 3.71], "ionisation_energy_hse06_eV": [4.56, 5.43], "electron_affinity_hse06_eV": [2.54, 3.41], "mean_tensile_surface_stress_averaged_over_directions_N_per_m": -1.7, "outer_atoms_move_out_from_slab_middle_A": [{"Mg": -0.59}, {"Fe": -0.57}], "moment_within_spheres_of_topmost_atoms_μB": [{"Fe": 3.4}, {"Fe": 3.29}], "their_moment_within_spheres_in_the_crystal_μB": [{"Fe": 3.4}, {"Fe": 3.4}]}, "structure": {"cell": {"a": 5.156, "b": 5.18, "c": 5.507, "alpha": 117.1, "beta": 91.07, "gamma": 119.43}, "sites": [["Mg", "1a", 0, 0, 0], ["Mg", "1a", 0.4911, 0.9807, 0.4755], ["Fe", "1a", 0.2818, 0.5599, 0.8455], ["Te", "1a", 0.7951, 0.5859, 0.3857], ["O", "1a", 0.0569, 0.4746, 0.1795], ["O", "1a", 0.1736, 0.0466, 0.6515], ["O", "1a", 0.4223, 0.1193, 0.1815], ["O", "1a", 0.5995, 0.7678, 0.6544], ["O", "1a", 0.6901, 0.7505, 0.1725], ["O", "1a", 0.8855, 0.472, 0.6578]], "relaxed_in": "r²SCAN+U (U = 2.5 eV on Fe)", "starting_structure": "a calculated one from the Alexandria database", "slab": {"atoms": 100, "thickness_A": 23.3, "surface_cell": {"a": 5.16, "b": 9.02, "gamma": 89.6}}}, "ground_state": {"method": "r²SCAN+U", "program": "dft", "energy_above_hull_meV_per_atom": 61, "magnetic_order": "antiferromagnetic"}, "notes_on_the_results": {"notes": ["In HSE06 the crystal and the slab may have their open shells in different states, so its band edges are less sure.", "In the slab's middle, the orbitals that have a U started from the crystal's own filling. Near its faces they went on from a thinner slab's, which had started from that too. The free atoms were slightly shaken. Some or all of the outer Fe ions ended in another filling than the crystal's. The outer ions' other fillings weren't searched, and one may lie lower."]}, "run_times": {"this_property": ["The learned potential PET-OMat, first guess at the structure, which DFT may not use (20 atoms): 10 s on 4 vCPUs (Intel Xeon).", "The learned potential PET-OMat, screening and relaxations of candidate slabs, 5 runs: from 58 s (at most 96 atoms, 1 face) to 6.3 min (at most 96 atoms, 12 faces) on 16 vCPUs, summing to 15 min.", "r²SCAN+U single point, 15 runs (spin-polarised): from 14 s (20 atoms, 4×4×4 k-mesh) to 25 min (60 atoms, 110 k-points, cell with vacuum) on 16 vCPUs (AMD EPYC), summing to 85 min.", "r²SCAN+U relaxation in a fixed cell, 7 runs (spin-polarised): from 24 s (20 atoms, 63 k-points, 6 steps) to 30 min (100 atoms, 25 k-points, cell with vacuum, 12 steps) on 16 vCPUs (AMD EPYC), summing to 51 min.", "r²SCAN+U single point with band energies, 2 runs (100 atoms, spin-polarised, cell with vacuum): 3.1 min (12 k-points, bands at 22 k-points) and 13 min (64 k-points, bands at 20 k-points) on 16 vCPUs (AMD EPYC).", "r²SCAN+U single point with band energies (20 atoms, 32 k-points, bands at 1 k-point, spin-polarised): 28 s on 4 vCPUs (AMD EPYC).", "HSE06 single point (20 atoms, 32 k-points, spin-polarised): 88 s on 16 vCPUs (AMD EPYC).", "PBEsol+U single point, 2 runs (20 atoms, 12 k-points, spin-polarised): 11 to 17 s each on 4 vCPUs (AMD EPYC).", "PBEsol+U search for the lowest filling of the orbitals (20 atoms, 12 k-points, spin-polarised, light settings): 43 s on 4 vCPUs (AMD EPYC).", "HSE06 single point, 2 runs (spin-polarised): 6.3 min (20 atoms, 32 k-points) and 3.3 h (60 atoms, 6 k-points, cell with vacuum) on 16 vCPUs (AMD EPYC).", "r²SCAN+U relaxation in a fixed cell (60 atoms, 25 k-points, spin-polarised, cell with vacuum, 4 steps): 42 min on 16 vCPUs (AMD EPYC).", "r²SCAN+U single point, 2 runs (spin-polarised, cell with vacuum): 29 min (60 atoms, 64 k-points) and 2.0 h (100 atoms, 9 k-points) on 32 vCPUs (AMD EPYC).", "r²SCAN+U single point, with its SCF unconverged (100 atoms, 9 k-points, spin-polarised, cell with vacuum): 25 min on 16 vCPUs (AMD EPYC).", "r²SCAN+U single point, with its SCF unconverged, 2 runs (100 atoms, 64 k-points, spin-polarised, cell with vacuum): 87 min to 4.4 h each on 32 vCPUs (Intel Xeon).", "r²SCAN+U single point, out of memory (100 atoms, 64 k-points, spin-polarised, cell with vacuum): 15 s on 32 vCPUs (AMD EPYC).", "Together these used 383 vCPU-hours.", "These runs were for 4 cuts of its faces together."]}}